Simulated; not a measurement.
{"series": "Cu adatoms on Cu(111), under strain", "what_changes": "the biaxial strain", "about": "These values are gathered from the members' own records, and the series may have further members that aren't given here. A pair of members is compared in the methods that have both. The methods disagree on it if two put it in opposite orders, each by more than any stated margin, and it's otherwise too close to tell if one is within that margin. Signs are counted likewise. A percentage is null where the mean size is within the margin. Agreement between methods doesn't show that they're right.", "quantities": [{"quantity": "barrier for hopping, in the easiest direction, in eV", "methods_and_checks": [{"for": ["3% of biaxial compression", "1.5% of biaxial compression", "1.5% of biaxial tension", "3% of biaxial tension"], "about": "Plane-wave PAW in the DFT code. Sites and paths were searched on a learned potential that was corrected to each member's first method, and were converged in every semilocal one, while any hybrid's values are single points. A barrier for hopping is the highest saddle on the lowest route that was found from the adatom's lowest site to a copy of it, less that site's energy. On flat faces, mostly of metals, r²SCAN+rVV10's barriers have a median error of 26% against 87 measurements, which misses our mark of 20%. No strained, capped, alloyed or partly covered metal was among them."}, {"for": ["no strain"], "about": "Plane-wave PAW in the DFT code. Sites and paths were searched on a learned potential that was corrected to each member's first method, and were converged in every semilocal one, while any hybrid's values are single points. A barrier for hopping is the highest saddle on the lowest route that was found from the adatom's lowest site to a copy of it, less that site's energy. On flat faces, mostly of metals, r²SCAN+rVV10's barriers have a median error of 26% against 87 measurements, which misses our mark of 20%."}], "members": [{"member": "3% of biaxial compression", "r²SCAN+rVV10": 0.041, "PBEsol": 0.042, "RPBE": 0.038}, {"member": "1.5% of biaxial compression", "r²SCAN+rVV10": 0.051, "PBEsol": 0.053, "RPBE": 0.047}, {"member": "no strain", "r²SCAN+rVV10": 0.058, "PBEsol": 0.059, "RPBE": 0.052}, {"member": "1.5% of biaxial tension", "r²SCAN+rVV10": 0.063, "PBEsol": 0.064, "RPBE": 0.057}, {"member": "3% of biaxial tension", "r²SCAN+rVV10": 0.065, "PBEsol": 0.066, "RPBE": 0.059}], "agreement": {"margin": 0.02, "all methods": {"on_each_member's_sign": {"agree": 5, "disagree": 0}, "on_each_pair's_order": {"agree": 1, "disagree": 0, "too_close_to_tell": 9}}, "PBEsol against r²SCAN+rVV10": {"on_each_member's_sign": {"agree": 5, "disagree": 0}, "on_each_pair's_order": {"agree": 2, "disagree": 0, "too_close_to_tell": 8}, "mean_difference": 0.0012, "mean_absolute_difference_as_percent_of_the_mean_size": 2.2, "mean_absolute_difference_in_changes_between_members_as_percent_of_their_mean_size": null}, "RPBE against r²SCAN+rVV10": {"on_each_member's_sign": {"agree": 5, "disagree": 0}, "on_each_pair's_order": {"agree": 1, "disagree": 0, "too_close_to_tell": 9}, "mean_difference": -0.005, "mean_absolute_difference_as_percent_of_the_mean_size": 9.0, "mean_absolute_difference_in_changes_between_members_as_percent_of_their_mean_size": null}}}, {"quantity": "adsorption energy, in eV", "methods_and_checks": ["Plane-wave PAW in the DFT code. Sites and paths were searched on a learned potential that was corrected to each member's first method, and were converged in every semilocal one, while any hybrid's values are single points. An adsorption energy is from the clean slab and the free atom, and is negative where the atom binds. Against 26 measured adsorption energies of metal atoms, nearly all on metals, r²SCAN+rVV10's median error is 26% (0.53 eV; always guessing the measured median gives 15%), and it binds too strongly in 21. That misses our mark of 10%."], "members": [{"member": "3% of biaxial compression", "r²SCAN+rVV10": -3.185, "PBEsol": -3.095, "RPBE": -2.261}, {"member": "1.5% of biaxial compression", "r²SCAN+rVV10": -3.173, "PBEsol": -3.092, "RPBE": -2.29}, {"member": "no strain", "r²SCAN+rVV10": -3.188, "PBEsol": -3.116, "RPBE": -2.338}, {"member": "1.5% of biaxial tension", "r²SCAN+rVV10": -3.187, "PBEsol": -3.125, "RPBE": -2.317}, {"member": "3% of biaxial tension", "r²SCAN+rVV10": -3.146, "PBEsol": -3.092, "RPBE": -2.281}], "agreement": {"margin": 0.02, "all methods": {"on_each_member's_sign": {"agree": 5, "disagree": 0}, "on_each_pair's_order": {"agree": 2, "disagree": 0, "too_close_to_tell": 8}}, "PBEsol against r²SCAN+rVV10": {"on_each_member's_sign": {"agree": 5, "disagree": 0}, "on_each_pair's_order": {"agree": 2, "disagree": 0, "too_close_to_tell": 8}, "mean_difference": 0.0718, "mean_absolute_difference_as_percent_of_the_mean_size": 2.3, "mean_absolute_difference_in_changes_between_members_as_percent_of_their_mean_size": null}, "RPBE against r²SCAN+rVV10": {"on_each_member's_sign": {"agree": 5, "disagree": 0}, "on_each_pair's_order": {"agree": 2, "disagree": 0, "too_close_to_tell": 8}, "mean_difference": 0.878, "mean_absolute_difference_as_percent_of_the_mean_size": 27.7, "mean_absolute_difference_in_changes_between_members_as_percent_of_their_mean_size": null}}}]}